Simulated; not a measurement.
{"material": "amorphous Si₅₉Al₄₁ oxynitride with 49% N", "nominal_atomic_percent": {"Al": 16.79, "N": 28.93, "O": 30.11, "Si": 24.16}, "how_its_cells_were_made": "The learned potential PET-MAD-S 1.6 cooled 6 melts of about 100 atoms (starting temperature 3700 to 4100 K) at 82 to 91 K/ps, with its pressure corrected to DFT's, to 45% of their starting temperature, and then to 300 K in a few ps. VASP, in r²SCAN+rVV10 without spin, then relaxed each glass's atoms and volume at 0 K. Springs kept the hot anions from pairing. So fast a quench leaves more disorder than a real glass has, and the composition may really crystallise or unmix.", "cells": 6, "density": {"method": "The volume that VASP's r²SCAN+rVV10 gave after the learned potential's quench.", "known_error": "It was 4% from the measured density (root mean square) in 45 oxide glasses and dense films.", "g_per_cm3": 2.92}, "thermal_conductivity": {"method": "Calculated by the harmonic theory of Allen and Feldman, in r²SCAN+rVV10 without spin, by our plane-wave PAW DFT code. That relaxed each cell's atoms again at its volume, to 0.003 eV/Å, and found its force constants by perturbation theory, at 500 eV and Γ. They were interpolated to 4×4×4 wavevectors, with the long-ranged forces of the Born charges. A mode's diffusivity sums its couplings to the others by the heat flux, and we gave that sum's delta function a Gaussian's standard deviation of 1.7 meV, which is four spacings of the lower half of the modes. The modes have Bose–Einstein statistics, and the structure is frozen at every temperature. Anharmonicity, the long free paths of sound waves, any electrons' heat and a film's interfaces are left out.", "known_error": "It usually reads low, and it failed its check on films. For about 55 bulk oxide glasses at room temperature, it gave a median 0.8 of the measured value, and 0.65 to 1.1 for eight in ten. About a quarter of those were measured as diffusivities, which we multiplied by our own heat capacities. For 19 oxide and nitride films the median was 0.8 too, but that range was 0.5 to 1.6, and it predicted the changes between one laboratory's films no better than assuming none. In–Zn and In–Ga–Zn oxides read 0.45 to 0.75, and no oxide of Hf or Zr could be checked. Other temperatures are nearly unchecked, and the cold values can be much lower still, as Si₃N₄'s was at 100 K.", "numerical_tests": "In tests on three to fourteen oxide cells each, other k-points, a higher cutoff or HSE06 moved the value at 300 K by under 2%. Twice the atoms moved Al₂O₃'s by 2%, and SiO₂'s by −1 ± 8%. VASP's force constants, with our own sum, agreed within 3% in two cells.", "cautions": ["Some of these results are doubtful; see the notes after them."], "at_300_k_w_per_m_k": 1.25, "its_standard_error_over_the_cells": 0.04, "by_cell_at_300_k_w_per_m_k": {"1": 1.14, "2": 1.15, "3": 1.29, "4": 1.29, "5": 1.3, "6": 1.35}, "thermal_diffusivity_at_300_k_mm2_per_s": 0.587, "by_temperature_w_per_m_k": {"100 K": 0.49, "150 K": 0.769, "200 K": 0.98, "250 K": 1.14, "300 K": 1.25, "400 K": 1.41, "500 K": 1.51, "600 K": 1.57}, "notes_on_the_results": {"cautions": ["In cells 2, 3, 4, 5 and 6, halving or doubling the Gaussian changes the value at 100 K by 11 to 15%."]}}, "minimum_thermal_conductivity": {"method": "Cahill and Pohl's formula, for comparison, with the speeds of sound from Voigt's averages of VASP's r²SCAN+rVV10 elastic constants. For those a learned potential proposed how the ions follow a strain.", "known_error": "For about 75 oxides and nitrides, the value at 300 K was a median 1.0 times the measured one, and 0.7 to 1.6 for eight in ten. Such cells' Young's moduli average about a fifth under the measured ones, so the speeds are probably a tenth low.", "longitudinal_and_transverse_speeds_km_per_s": [8.54, 4.8], "at_300_k_w_per_m_k": 1.4, "at_high_temperature_w_per_m_k": 2.0}, "thermodynamics": {"method": "Our harmonic sums over the same r²SCAN+rVV10 modes of our DFT code, at constant volume.", "known_error": "They weren't checked against measurements. They leave out anharmonicity, expansion, the glass transition and the configurational entropy.", "heat_capacity_j_per_g_k": {"100 K": 0.204, "150 K": 0.363, "200 K": 0.506, "250 K": 0.629, "300 K": 0.731, "400 K": 0.882, "500 K": 0.979, "600 K": 1.04}, "vibrational_entropy_at_300_k_j_per_k_and_mole_of_atoms": 11.9, "zero_point_energy_mev_per_atom": 103.0}, "vibrations": {"method": "Our sums over the same harmonic r²SCAN+rVV10 modes and Allen–Feldman diffusivities of our DFT code, with the cells pooled. A participation ratio is 1 where all atoms share a mode's energy equally.", "known_error": "They weren't checked against measurements. In four cells of various glasses, VASP's wavenumbers agreed within about 5 cm⁻¹ (root mean square). So small a cell describes the lowest band poorly, and overstates a localised mode's participation ratio.", "columns": ["per cent of the modes", "their mean diffusivity in mm²/s", "per cent of the conductivity at 300 K", "their mean participation ratio at Γ", "per cent of the infrared intensity at Γ, by the Born charges of every cell"], "by_wavenumber_per_cm": {"0 to 100": [1.9, 1.61, 8.6, 0.31, 0.2], "100 to 200": [9.6, 0.821, 21.6, 0.45, 0.9], "200 to 300": [13.1, 0.701, 23.4, 0.46, 2.4], "300 to 400": [13.5, 0.621, 19.2, 0.48, 4.7], "400 to 500": [11.4, 0.488, 11.1, 0.47, 7.4], "500 to 600": [9.4, 0.425, 6.7, 0.4, 7.8], "600 to 700": [9.0, 0.328, 4.0, 0.36, 10.4], "700 to 800": [8.4, 0.218, 2.0, 0.28, 15.5], "800 to 900": [7.5, 0.226, 1.4, 0.2, 18.6], "900 to 1000": [6.7, 0.201, 0.9, 0.16, 14.4], "1000 to 1100": [5.9, 0.237, 0.7, 0.15, 12.3], "1100 to 1200": [3.4, 0.251, 0.3, 0.11, 4.6], "1200 to 1300": [0.3, 0.037, 0.0, 0.02, 0.6]}}, "dielectric_response": {"method": "Perturbation theory in r²SCAN+rVV10 by our DFT code, on a shifted 2×2×2 mesh, with the ions' part from the harmonic modes at Γ. One soft mode can dominate that part in a cell, so these are medians over every cell.", "known_error": "These weren't themselves checked against measurements. In 356 oxide cells both constants were a median 2% above those of a method in VASP, whose static constant erred by about 25% against measured oxides. That one was 1.6 to 1.8 times too high for five of nine films with much La or Zr, and only 0.4 to 0.6 of the four highest measured constants, those of Nb₂O₅, SrTa₂O₆, LaLuO₃ and a bismuth borate.", "electronic_dielectric_constant": 3.29, "static_dielectric_constant": 7.52, "mean_born_charges_e": {"Al": 2.78, "N": -2.25, "O": -1.93, "Si": 3.18}}, "run_times": ["r²SCAN+rVV10 relaxation, perturbation theory with a field and Allen–Feldman sums in our DFT code, 6 runs (98 to 100 atoms): 260 to 550 s each on 16 vCPUs (AMD EPYC)."]}